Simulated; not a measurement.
{"material": "amorphous SiO₂/largely crystalline HfO₂ with an oxide layer of 75% Gd and 25% Li", "family": "dipole layers between amorphous silica and largely crystalline hafnia", "design": {"dopant": "Gd", "codopant": "Li", "share": 25}, "added_cations_1e14_per_cm2": {"Gd": 5.44, "Li": 1.81}, "method": "Learned potentials made this structure. NEP89 quenched the two films, and PET-MAD relaxed them, and then, with every mass set to 25 u, melted the middle of the stack at 5000 K, held it at 3200 K for 4.5 ps, cooled it to 1400 K in 9 ps and then to 100 K, and relaxed it. r²SCAN in VASP at 420 eV (PAW, Γ point, dipole correction) then relaxed it for up to 12 steps, towards 0.12 eV/Å. Atoms tagged 0 stayed where the potentials put them, and those tagged 2 moved as one body. A threshold shift is the vacuum step of a blank, which is the same stack with a layer of HfO₂, less this stack's. The learned potential is poor for open 4f shells, so it melted Y in place of Gd, and only the DFT relaxation tells the two apart. There Gd is trivalent, with its 4f electrons held in the core, so their levels are left out of the gap. Our DFT code has no PAW file of Eu, Gd or Yb with 4f in the core, so VASP calculated these cells. The undoped ones are our DFT code's.", "check_against_measurements": "This method missed its check: for six elements, differences between mean shifts were 0.32 V off, where 0.25 was allowed and predicting no change gives 0.44. That supports a large change's direction, and not its size. The other quantities are unchecked. Measured with Gd alone, in other stacks: about −0.35 V from a cap of unknown dose, though +0.11 V without the gate's silicon overlayer (Caraveo-Frescas et al., Applied Physics Letters, 2012). No measured shift was compared for Li.", "limits": "There is no silicon channel, gate metal or fixed charge, and the layer was put at the interface by hand. The potentials have no explicit long-range electrostatics. PET-MAD's energies favour large dipoles more than r²SCAN's do, so it probably exaggerates differences between layers. The slab's free faces can set its gap. The melt's height is fixed by an assumed volume for each oxide, which the added thickness mostly repeats.", "note": "This is one small glass. Its step scatters from glass to glass by 0.6 to 1.2 V, depending on the layer, so only the mean of many is a prediction. A state's shares are of its weight inside VASP's PAW spheres, and another division would give other shares.", "zero_of_the_shifts": "The blank only adds HfO₂ to HfO₂, which should shift nothing, yet its vacuum step lies 0.26 ± 0.05 V from that of the stack with no layer, for an unknown cause. So the zero of these shifts is unsure by about that much, and those from the blank were mostly more negative than the measured ones.", "threshold_shift_of_all_cells_V": {"mean": -0.629, "standard_error": 0.085, "cells": 126, "mean_from_the_stack_with_no_layer": -0.366}, "r2SCAN": {"vacuum_step_hafnia_less_silica_eV": -0.468, "slab_gap_eV": 4.273, "highest_filled_state_shares": {"O": 0.94, "Si": 0.0, "Hf": 0.05, "Gd": 0.0, "Li": 0.0}, "lowest_empty_state_shares": {"O": 0.15, "Si": 0.0, "Hf": 0.84, "Gd": 0.01, "Li": 0.0}, "threshold_shift_V": -0.823, "largest_force_left_eV_per_angstrom": 0.18, "dopants": {"Gd": {"effective_coordination_number": 5.34, "oxygen_bond_angstrom": 2.301, "share_of_its_oxygens_on_Si": 0.45, "share_of_its_oxygens_on_Hf": 0.72}, "Li": {"effective_coordination_number": 3.2, "oxygen_bond_angstrom": 2.068, "share_of_its_oxygens_on_Si": 0.71, "share_of_its_oxygens_on_Hf": 0.29}}, "Si_O_Si_bridges": 40, "oxygens_on_one_Si": 16, "O_O_bonds": 0}, "structure_from_the_learned_potentials": {"cell_angstrom": [10.5, 10.5, 29.0], "elements": "O Si O Si O O O Si Si Si Si O O O O O O O Si O O O O O O O O Si Si O O O Si Si Si Si O O O O O Si O Si Si O O Si O O O Si Si Si O O Si O O O O O O O O O O Si Si O O Si O O O Hf Hf O O O O Hf Hf O O Hf O O O Hf Hf O Hf O O O O O O Hf Hf Hf O Hf Hf O O O O O O O O O Hf Hf Hf O O O O Hf Hf O O O Hf O O Hf O Hf Hf O Hf O O O O Hf O O O O Gd Gd Gd O Gd O O Gd O O O O Li O O O Li Gd", "tags": "000111001000100001110011001000101100001100001110000111111100111110111110122111221122221221111121112222111211111111122221222222111121212122122222111111111111111111", "positions_angstrom": [[5.39, 8.342, 5.887], [2.246, 3.444, 5.971], [2.34, 6.485, 7.955], [2.032, 8.507, 11.868], [8.929, 5.411, 10.571], [5.952, 9.339, 12.87], [1.194, 2.421, 5.253], [0.856, 8.887, 6.469], [7.725, 4.426, 10.155], [4.861, 2.137, 6.585], [2.404, 6.354, 6.326], [0.125, 1.775, 7.578], [9.568, 10.052, 10.479], [1.341, 10.381, 6.032], [5.27, 7.155, 8.202], [6.27, 3.005, 6.597], [5.158, 4.375, 8.446], [4.007, 4.656, 15.825], [2.483, 2.049, 10.89], [5.535, 4.497, 13.605], [3.773, 2.955, 5.678], [7.704, 4.504, 8.481], [9.315, 0.21, 13.288], [3.09, 3.343, 13.708], [3.962, 6.274, 5.957], [1.108, 8.76, 8.067], [2.253, 8.199, 10.246], [6.443, 4.4, 7.45], [5.823, 9.786, 6.501], [7.312, 9.922, 5.912], [7.191, 0.443, 10.244], [1.628, 7.661, 5.731], [3.86, 9.414, 16.48], [6.337, 5.529, 12.622], [0.986, 2.712, 8.558], [5.941, 8.342, 9.058], [6.418, 5.698, 6.458], [5.719, 9.681, 8.129], [3.546, 1.006, 11.415], [1.058, 9.846, 11.91], [4.353, 1.982, 8.137], [0.433, 1.247, 6.075], [5.031, 0.62, 6.027], [8.786, 10.09, 6.464], [9.928, 9.79, 12.086], [5.154, 8.402, 10.45], [3.526, 8.851, 12.439], [1.553, 7.498, 8.968], [9.752, 8.802, 6.201], [9.444, 0.815, 5.613], [1.853, 4.984, 5.636], [4.406, 3.762, 14.513], [10.487, 5.154, 10.255], [5.022, 8.308, 12.052], [7.724, 5.8, 13.38], [1.33, 2.376, 11.921], [6.905, 1.85, 11.016], [5.673, 2.551, 10.26], [0.121, 3.906, 9.206], [8.699, 10.322, 8.08], [7.539, 8.43, 9.437], [5.343, 6.819, 12.55], [1.325, 7.421, 12.735], [0.394, 6.559, 9.56], [1.593, 1.565, 9.556], [2.088, 3.343, 7.57], [0.597, 4.982, 11.742], [8.214, 9.925, 9.56], [4.558, 3.111, 9.281], [6.494, 5.018, 11.065], [3.23, 3.37, 10.185], [5.295, 6.881, 6.601], [2.864, 2.565, 17.944], [7.807, 0.561, 23.743], [7.479, 9.311, 21.929], [3.34, 6.032, 19.891], [5.901, 1.126, 16.331], [0.364, 6.493, 17.237], [10.248, 0.566, 23.692], [4.95, 9.317, 21.733], [8.421, 1.396, 18.58], [9.06, 1.644, 14.938], [1.116, 4.061, 22.218], [2.556, 4.06, 23.745], [4.997, 7.566, 23.691], [8.953, 5.811, 23.318], [4.004, 3.981, 19.865], [7.807, 4.061, 23.747], [2.23, 2.311, 21.93], [7.867, 3.309, 18.093], [6.969, 6.19, 19.075], [3.621, 0.349, 19.84], [10.369, 1.413, 18.284], [3.703, 7.979, 19.592], [2.557, 0.56, 23.744], [5.113, 2.35, 14.933], [6.534, 0.206, 20.089], [1.174, 1.034, 19.906], [7.479, 2.312, 21.931], [3.701, 5.81, 23.319], [3.702, 9.31, 23.318], [6.366, 4.062, 22.219], [7.095, 4.28, 19.686], [0.346, 5.448, 19.067], [1.133, 3.776, 13.313], [2.229, 9.311, 21.93], [1.415, 4.09, 20.163], [9.064, 6.368, 19.158], [8.997, 7.569, 15.098], [10.357, 1.294, 16.309], [6.564, 1.61, 12.546], [1.33, 7.117, 20.008], [7.409, 0.247, 15.354], [9.889, 3.602, 18.327], [4.244, 4.015, 17.827], [1.116, 0.561, 22.219], [8.953, 2.312, 23.32], [10.248, 4.066, 23.688], [10.202, 2.318, 21.734], [7.668, 5.37, 17.133], [7.808, 7.561, 23.744], [1.117, 7.561, 22.216], [8.952, 9.311, 23.319], [2.557, 7.56, 23.742], [10.201, 9.32, 21.732], [10.2, 5.82, 21.733], [5.037, 9.513, 19.566], [9.188, 8.388, 12.415], [10.21, 9.88, 18.595], [8.938, 6.957, 16.981], [2.229, 5.81, 21.93], [2.916, 2.24, 19.881], [6.366, 7.561, 22.218], [4.356, 0.001, 15.323], [6.366, 0.56, 22.218], [7.722, 8.187, 17.891], [7.479, 5.81, 21.932], [10.248, 7.566, 23.689], [5.049, 5.85, 18.527], [3.702, 2.31, 23.32], [4.952, 2.317, 21.736], [4.997, 4.065, 23.691], [4.998, 0.563, 23.69], [4.95, 5.82, 21.734], [1.783, 9.323, 19.266], [8.325, 9.506, 19.582], [2.311, 6.318, 16.064], [9.912, 3.126, 13.993], [9.938, 6.482, 13.28], [2.527, 9.712, 17.326], [5.777, 2.65, 17.697], [7.788, 9.05, 14.042], [1.021, 5.412, 14.525], [6.459, 7.833, 20.134], [7.763, 2.755, 16.027], [2.508, 5.443, 18.129], [0.842, 10.325, 9.64], [3.764, 7.919, 15.913], [8.103, 2.923, 10.673], [5.184, 9.91, 17.497], [7.436, 4.55, 15.121], [4.676, 0.742, 13.185]]}, "structure_after_r2SCAN": {"cell_angstrom": [10.5, 10.5, 29.0], "elements": "O Si O Si O O O Si Si Si Si O O O O O O O Si O O O O O O O O Si Si O O O Si Si Si Si O O O O O Si O Si Si O O Si O O O Si Si Si O O Si O O O O O O O O O O Si Si O O Si O O O Hf Hf O O O O Hf Hf O O Hf O O O Hf Hf O Hf O O O O O O Hf Hf Hf O Hf Hf O O O O O O O O O Hf Hf Hf O O O O Hf Hf O O O Hf O O Hf O Hf Hf O Hf O O O O Hf O O O O Gd Gd Gd O Gd O O Gd O O O O Li O O O Li Gd", "tags": "000111001000100001110011001000101100001100001110000111111100111110111110122111221122221221111121112222111211111111122221222222111121212122122222111111111111111111", "positions_angstrom": [[5.39, 8.342, 5.887], [2.246, 3.444, 5.971], [2.34, 6.485, 7.955], [2.094, 8.494, 11.85], [9.008, 5.386, 10.627], [6.046, 9.318, 12.805], [1.194, 2.421, 5.253], [0.856, 8.887, 6.469], [7.786, 4.442, 10.143], [4.861, 2.137, 6.585], [2.404, 6.354, 6.326], [0.125, 1.775, 7.578], [9.588, 9.999, 10.46], [1.341, 10.381, 6.032], [5.27, 7.155, 8.202], [6.27, 3.005, 6.597], [5.158, 4.375, 8.446], [4.156, 4.622, 15.663], [2.521, 1.978, 10.848], [5.494, 4.387, 13.349], [3.773, 2.955, 5.678], [7.704, 4.504, 8.481], [9.42, 0.169, 13.258], [3.206, 3.064, 13.678], [3.962, 6.274, 5.957], [1.108, 8.76, 8.067], [2.297, 8.174, 10.229], [6.443, 4.4, 7.45], [5.823, 9.786, 6.501], [7.312, 9.922, 5.912], [7.222, 0.45, 10.2], [1.628, 7.661, 5.731], [4.317, 9.153, 16.197], [6.334, 5.523, 12.556], [0.986, 2.712, 8.558], [5.941, 8.342, 9.058], [6.418, 5.698, 6.458], [5.719, 9.681, 8.129], [3.6, 0.903, 11.253], [1.098, 9.809, 11.847], [4.353, 1.982, 8.137], [0.433, 1.247, 6.075], [5.031, 0.62, 6.027], [8.786, 10.09, 6.464], [9.973, 9.733, 12.057], [5.158, 8.402, 10.44], [3.574, 8.866, 12.429], [1.553, 7.498, 8.968], [9.752, 8.802, 6.201], [9.444, 0.815, 5.613], [1.853, 4.984, 5.636], [4.514, 3.665, 14.4], [10.562, 5.134, 10.267], [5.062, 8.301, 12.044], [7.687, 5.812, 13.371], [1.399, 2.273, 11.925], [6.97, 1.854, 10.976], [5.726, 2.564, 10.245], [0.121, 3.906, 9.206], [8.699, 10.322, 8.08], [7.543, 8.414, 9.422], [5.318, 6.793, 12.502], [1.407, 7.408, 12.737], [0.406, 6.558, 9.572], [1.595, 1.552, 9.527], [2.088, 3.343, 7.57], [0.76, 4.9, 11.698], [8.233, 9.901, 9.553], [4.584, 3.102, 9.288], [6.548, 5.074, 10.987], [3.255, 3.338, 10.193], [5.295, 6.881, 6.601], [3.105, 2.457, 17.76], [8.151, 0.47, 23.481], [7.823, 9.22, 21.668], [3.641, 5.921, 19.69], [6.124, 1.082, 16.227], [0.62, 6.445, 17.117], [10.592, 0.474, 23.43], [5.294, 9.226, 21.472], [8.798, 1.3, 18.472], [9.264, 1.577, 14.851], [1.46, 3.969, 21.957], [2.9, 3.968, 23.483], [5.341, 7.474, 23.43], [9.297, 5.72, 23.057], [4.257, 3.875, 19.652], [8.151, 3.969, 23.486], [2.574, 2.219, 21.669], [8.124, 3.144, 18.01], [7.247, 5.963, 19.013], [3.975, 0.184, 19.499], [10.741, 1.418, 18.116], [4.063, 7.836, 19.399], [2.901, 0.468, 23.483], [5.329, 2.346, 14.902], [6.849, 0.113, 19.841], [1.554, 0.948, 19.704], [7.823, 2.221, 21.67], [4.045, 5.719, 23.058], [4.046, 9.218, 23.057], [6.71, 3.971, 21.958], [7.349, 4.089, 19.644], [0.614, 5.388, 18.918], [1.28, 3.698, 13.298], [2.573, 9.22, 21.668], [1.696, 4.027, 19.926], [9.306, 6.282, 19.005], [9.209, 7.4, 15.003], [10.658, 1.304, 16.136], [6.66, 1.602, 12.508], [1.635, 7.05, 19.8], [7.65, 0.2, 15.306], [10.126, 3.557, 18.164], [4.458, 3.94, 17.618], [1.46, 0.47, 21.958], [9.297, 2.22, 23.058], [10.592, 3.975, 23.427], [10.546, 2.227, 21.473], [7.89, 5.233, 17.088], [8.152, 7.469, 23.482], [1.461, 7.47, 21.955], [9.296, 9.219, 23.057], [2.901, 7.468, 23.481], [10.545, 9.229, 21.471], [10.544, 5.728, 21.472], [5.42, 9.337, 19.341], [9.238, 8.329, 12.386], [10.62, 9.897, 18.305], [9.183, 6.827, 16.884], [2.573, 5.718, 21.668], [3.322, 2.071, 19.68], [6.71, 7.47, 21.957], [4.592, -0.048, 15.202], [6.71, 0.469, 21.956], [8.107, 8.232, 17.638], [7.823, 5.719, 21.671], [10.592, 7.475, 23.428], [5.369, 5.684, 18.36], [4.046, 2.219, 23.059], [5.296, 2.225, 21.474], [5.341, 3.974, 23.43], [5.342, 0.471, 23.429], [5.294, 5.728, 21.473], [2.133, 9.196, 18.993], [8.735, 9.469, 19.357], [2.604, 6.454, 15.905], [10.001, 3.16, 13.937], [10.018, 6.369, 13.191], [2.873, 9.071, 16.942], [6.008, 2.562, 17.619], [7.83, 8.889, 14.087], [1.306, 5.357, 14.424], [6.798, 7.718, 19.891], [7.965, 2.653, 15.974], [2.81, 5.398, 17.924], [0.914, 10.279, 9.691], [4.496, 7.726, 15.496], [8.157, 2.932, 10.638], [5.507, 9.74, 17.284], [7.628, 4.466, 15.141], [4.732, 0.769, 13.094]]}, "run_times": ["melt and quench of 2 cells with the learned potential PET-MAD, 64 runs (162 atoms): 2,185 to 7,418 s each on 4 vCPUs (AMD EPYC, Intel Xeon).", "r²SCAN relaxation in VASP, 126 runs (162 atoms): 1,263 to 5,955 s each on 16 vCPUs (AMD EPYC, Intel Xeon).", "HSE06 single point in VASP, 4 runs (162 atoms): 1,555 to 2,656 s each on 16 vCPUs (AMD EPYC)."]}